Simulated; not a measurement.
{"formula": "Au2NbVS4", "space_group": "P-6m2", "property": "magnetic ground state among collinear orders", "method": {"name": "r²SCAN", "program": "dft", "known_error": "On metals of V to Ni other than oxides and halides in our tests, it told rightly whether a magnet has a net moment or is an antiferromagnet in 82 of 96, made strong magnets' net moments 14% too large on average, and gave moments to 13 of 22 that have no magnetic order. Its competing phases and elements may have used any of our builds. Put on one zero, their energies agreed within 0.13 meV per atom in nine of ten, but about one magnetic run in fifty ended in another state."}, "notes": ["The moments are spins alone, and a site's is that within a sphere whose radius is about 0.4 of its atom's shortest bond.", "A label such as S2 counts that element's sites, in the structure's order.", "Plain r²SCAN's moments in the antiferromagnetic metals that we tested were about right where the measured ones are large, but 1 to 2 μB too high where those are about 2 μB or less. Plain r²SCAN also gives moments, small or large, to many metals that have no magnetic order."], "caution": "Some of these results are doubtful; see the notes after them.", "structure": {"cell": {"a": 3.319, "c": 15.202}, "sites": [["Au", "2g", 0, 0, 0.2549], ["Nb", "1c", "1/3", "2/3", 0], ["V", "1f", "2/3", "1/3", 0.5], ["S", "2g", 0, 0, 0.102], ["S", "2g", 0, 0, 0.4072]], "relaxed_in": "r²SCAN", "starting_structure": "a calculated one from the Open Quantum Materials Database"}, "values": {"magnetic_order": "antiferromagnetic", "kind_of_order_is_decided_in_this_method": true, "net_moment_μB_per_formula_unit": 0.0, "site_moments_μB": {"V": [1.03, -1.03], "S2": [0.03, -0.03]}, "list_of_orders": [{"order": "the ground state's order (spins opposed in 2/3 of the V–V pairs at 3.29 Å, 2/3 at 5.70 Å and none at 15.24 Å)", "energy_meV_per_magnetic_atom": -43}, {"order": "spins opposed in 2/3 of the V–V pairs at 3.29 Å, 2/3 at 5.70 Å and half at 15.24 Å", "energy_meV_per_magnetic_atom": -43}, {"order": "spins opposed in 2/3 of the V–V pairs at 3.29 Å, 2/3 at 5.70 Å and all at 15.24 Å", "energy_meV_per_magnetic_atom": -42}, {"order": "spins opposed in 2/3 of the V–V pairs at 3.29 Å, 1/3 at 5.70 Å and none at 15.24 Å", "energy_meV_per_magnetic_atom": -39}, {"order": "no moments", "energy_meV_per_magnetic_atom": 0}]}, "ground_state": {"method": "r²SCAN", "program": "dft", "energy_above_hull_meV_per_atom": 3}, "notes_on_the_results": {"notes": ["By their coarse meshes of k-points, the list's energies can be several meV off.", "Spins are opposed in 2/3 of the V–V pairs at 3.32 Å. The spins form alternating (100) layers, 2.9 Å apart.", "This is the lowest state found from eight collinear starts. The list's distances and energies, per V, are from rougher runs with fewer k-points, on the structure relaxed from parallel spins. With the two compared states relaxed and with the full k-points, this state lies 56 meV per V below the state without moments.", "In its magnetic order, a distortion strains the crystal by up to 0.3% and shifts atoms by up to 0.03 Å, which is averaged out in the structure that is given.", "Its bands and formation energy have no values with spin–orbit coupling, since the further runs for that didn't find the crystal's magnetic state again.", "The sizes of their spin moments in μB with the coupling, and in brackets without it, are: V 1.03 (0.00).", "The ground state's bands, in r²SCAN, touch or overlap only slightly, and that functional can close a real gap.", "The ground state leaves out spin–orbit coupling, which would change its few states at the Fermi level."]}}